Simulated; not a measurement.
{"fragment": "BBB", "formula": "B3", "face": "RhAl(110)", "about": "Part of a survey of atoms and small clusters of C, B, Si and P, some with N or O, which a precursor or co-reactant might leave in the thermal atomic layer deposition of RhAl on itself. The slab was cut from the crystal at rev-vdW-DF2's lattice (a = 2.990 Å), and is 6.4 Å thick, with its lowest 50% of atoms held and Al and Rh outermost. In rev-vdW-DF2 it had the lowest surface energy of 8 endings of 5 low-index faces that aren't polar, each in its smallest cell, at chemical potentials midway between those of the film's equilibria with its two neighbouring solids. In rev-vdW-DF2's tests of this slab with Cl, CO and an adatom, a finer k-mesh than the energies' moved an energy of adsorption by up to 0.04 eV (2.3%), a wider cell (where the site was the same) by 0.009 eV (0.5%), and more held layers by 0.06 eV (3.7%), where the percentages are of those energies' mean size.", "method": "Plane-wave PAW DFT. rev-vdW-DF2 made the structures and vibrations, from starts that learned potentials proposed, and r²SCAN+rVV10, optB88-vdW and RPBE are single points on those structures. optB88-vdW is close kin to rev-vdW-DF2, so their agreement shows little, and RPBE has no dispersion, so it binds large fragments too weakly. A star marks what is adsorbed. Each fragment is alone in its cell on a clean face, where a film that grows is crowded and rough. Energies are electronic, with no zero-point energy unless they say so. The slab is Al32Rh32, with its lowest 32 atoms held, in a cell of 1.01 nm² by 22.5 Å, with a dipole correction. Its k-mesh is 2×2 shifted for structures and 3×3 for energies, which are extrapolated from a Gaussian smearing of 0.2 eV. Each energy had a search for lower electronic states. rev-vdW-DF2's also tested for a magnet, and the other methods have spin only where it found one. Free molecules and solids were relaxed in rev-vdW-DF2 too, in cells and meshes of their own, and each method has one cutoff for them and the slab. Atoms count as bonded within 1.22 times the sum of their covalent radii plus 0.1 Å, and hollows of different stacking aren't told apart. Wavenumbers are with the slab held still, so by the reduced mass the stretch of a bond to one of its atoms is too low, by up to about half where that atom is much the lighter.", "search": "The learned potential PET-MAD relaxed 112 starts, which were made by docking it at random sites. It then tried 64 changes to the lowest. Another learned potential relaxed 144 more starts. DFT relaxed 5 of the proposed structures.", "known_errors": ["Against 9 binding energies of H, O and small molecules on Ru, Rh and Ir, derived from measurements, the mean absolute error was 0.33 eV (29% of the mean size) in rev-vdW-DF2, 0.49 (43%) in r²SCAN+rVV10, 0.33 (29%) in optB88-vdW and 0.29 (25%) in RPBE. In rev-vdW-DF2, all of them were too strong. RPBE's error is mostly that of NH₃ and two alkanes, which it binds too weakly or not at all. In rev-vdW-DF2, 7 differences between them of over 0.2 eV (0.61 on average) were 25% off, and 100% had the right sign. So rev-vdW-DF2 missed our pass mark (0.2 eV and 25%, with differences under 50% off and 85% right in sign). Trends between faces are barely tested. No measured case had a halogen, a precursor or a large ligand, or was on Mo or a compound.", "No measured case had B, Si, P, a bare cluster or a C–C scission, and the error in an energy of formation grows with each atom.", "A random 75 early fragments were searched again, about three times as hard and from another seed. In rev-vdW-DF2 that found a state over 0.1 eV lower (3% of a mean formation energy) in 6 of them, by at most 0.8 eV. The larger ones among them had had about 50 to 65 starts on PET-MAD, where later ones have 112."], "first_starts_that_became_something_else_on_PET-MAD": {"cyclo[BBB]*": 5}, "formation_energy_eV": {"reaction": "3 BH3(g) → BBB* + 4.5 H2(g)", "rev-vdW-DF2": -1.68, "r²SCAN+rVV10": -1.75, "optB88-vdW": -1.31, "RPBE": -1.0, "range": "0.75 eV, 52% of their mean size (0.44 eV without RPBE)", "signs": "agree"}, "formation_energy_per_atom_eV": {"rev-vdW-DF2": -0.56, "r²SCAN+rVV10": -0.58, "optB88-vdW": -0.44, "RPBE": -0.33}, "in_rev-vdW-DF2": {"bonded": "B to 2 Al and 1 Rh (×2); B to 1 Al and 2 Rh", "bonds_to_the_slab_Å": {"B1–Rh(s)": [1.97], "B1–Al(s)": [2.25, 2.25], "B2–Rh(s)": [2.24], "B2–Al(s)": [2.29, 2.48], "B3–Rh(s)": [2.01, 2.13], "B3–Al(s)": [2.33]}, "own_bonds_Å": {"B1–B2": 1.59, "B2–B3": 1.62}, "bader_charge_e": -0.98, "bader_charges_e": {"B1": -0.55, "B2": -0.29, "B3": -0.14}, "work_function_eV": {"clean": 5.05, "with_it": 5.15}, "d_band_centre_of_the_bonded_atoms_when_clean_eV": -1.61, "largest_move_of_a_slab_atom_Å": 0.21, "wavenumbers_cm-1": "254 295 373 392 445 508 528 853 1117", "poses_and_their_eV_above_it_on_the_structures_mesh": [["B to 2 Al and 1 Rh (×2); B to 1 Al and 2 Rh", 0.0], ["B to 2 Al and 2 Rh (×2); B to 1 Rh", 0.4]], "structure_Å": "B1 0.00 0.00 1.34; B2 -1.14 1.09 1.56; B3 -1.28 2.68 1.30; Al(s) 0.36 1.72 -0.06; Al(s) -1.65 -0.81 0.04; Rh(s) 1.07 -0.85 -0.09; Rh(s) -2.50 1.67 -0.12; Rh(s) -0.78 4.05 -0.08"}, "run_times": ["a search for a fragment's poses with the learned potential PET-MAD (67 atoms): 218 s on 16 vCPUs (AMD EPYC).", "relaxations with a learned potential, and not DFT (67 atoms): 17 s on one shared H100.", "rev-vdW-DF2 relaxation of a slab, 6 runs (64 to 67 atoms): 21 to 59 s each on 16 vCPUs (AMD EPYC).", "rev-vdW-DF2 single point on a slab, with a search for lower electronic states, 3 runs (64 to 67 atoms): 12 to 349 s each on 16 vCPUs (AMD EPYC).", "r²SCAN+rVV10 single point on a slab, with a search for lower electronic states, 2 runs (64 to 67 atoms): 55 to 87 s each on 16 vCPUs (AMD EPYC).", "optB88-vdW single point on a slab, with a search for lower electronic states, 2 runs (64 to 67 atoms): 19 to 60 s each on 16 vCPUs (AMD EPYC, Intel Xeon).", "RPBE single point on a slab, with a search for lower electronic states, 2 runs (64 to 67 atoms): 16 to 25 s each on 16 vCPUs (AMD EPYC).", "rev-vdW-DF2 force constants of an adsorbate by finite differences in the DFT code (67 atoms): 654 s on 16 vCPUs (Intel Xeon)."]}